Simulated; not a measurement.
{"formula": "BaV2O6·H2O", "space_group": "P2_12_12_1", "property": "the gap in a hybrid made for molecules, with unscreened exchange at long range", "method": {"name": "a long-range corrected hybrid, starting from the crystal as relaxed in r²SCAN", "program": "dft", "settings": {"hybrid": "CAM-B3LYP"}, "run_in": "CAM-B3LYP", "as_run": ["The DFT code calculated the crystal as relaxed in r²SCAN, with no atom moved, in CAM-B3LYP, which has 19% exact exchange at short range and 65% at long range, with parameters fitted to molecules."], "in_general": "CAM-B3LYP (Yanai et al., 2004) and LC-ωPBE (Vydrov and Scuseria, 2006) lack a crystal's screening. Spin–orbit coupling and zero-point motion are left out. Allowing for those, in our tests CAM-B3LYP's gaps were 1 to 3 eV too wide in semiconductors and main-group oxides, and LC-ωPBE's 4 to 5, reaching 5 and 7 with partly filled d shells. CAM-B3LYP was within about 1 eV in alkali halides and alkaline-earth fluorides. The DFT code gives the levels and the moments. Our own scripts find the band edges, taking levels between the k-mesh's points from a like hybrid of shorter range."}, "notes": ["The DFT code calculated the crystal as relaxed in r²SCAN, with no atom moved, in CAM-B3LYP, which has 19% exact exchange at short range and 65% at long range, with parameters fitted to molecules."], "structure": {"cell": {"a": 7.39, "b": 8.996, "c": 9.797}, "sites": [["Ba", "4a", 0.237, 0.1051, 0.4737], ["V", "4a", 0.0308, 0.7708, 0.6769], ["V", "4a", 0.2215, 0.4971, 0.4918], ["O", "4a", 0.0075, 0.2373, 0.6607], ["O", "4a", 0.0558, 0.5956, 0.5911], ["O", "4a", 0.1023, 0.3818, 0.3954], ["O", "4a", 0.1051, 0.8598, 0.3353], ["O", "4a", 0.1419, 0.6041, 0.0848], ["O", "4a", 0.1573, 0.3734, 0.8896], ["O", "4a", 0.2139, 0.8733, 0.6705], ["H", "4a", 0.0156, 0.8719, 0.2628], ["H", "4a", 0.152, 0.7599, 0.3258]], "relaxed_in": "r²SCAN", "starting_structure": "one from the Crystallography Open Database (Avtamonova et al., Izvestiya Akademii Nauk SSSR, Neorganicheskie Materialy, 1988), to which we added H by geometry"}, "values": {"band_gap_by_CAM-B3LYP_in_eV": 7.91}, "notes_on_the_results": {"notes": ["Band gap (CAM-B3LYP): 7.91 eV, indirect, from Γ to the zone-boundary point k = (0.5, 0.5, 0). The least direct gap is 7.96 eV, at Γ. r²SCAN's own gap is 3.53 eV, and its least direct gap is 3.57 eV. Here k is in the reciprocal axes of the conventional cell."]}, "run_times": {"this_calculation": ["CAM-B3LYP single point (48 atoms, 12 k-points): 1.9 min on 32 vCPUs (AMD EPYC).", "The DFT code, double-range-separated hybrid single point with band energies (48 atoms, 12 k-points, bands at 7 k-points): 3.5 min on 32 vCPUs (AMD EPYC).", "Together these used 2.9 vCPU-hours."]}}